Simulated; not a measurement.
{"material": "PtSSe (Se–Pt–S from the bottom) on PtSe₂, antiparallel", "series": ["One layer on PtSe₂, antiparallel, on a common lattice: the upper layer changes", "PtSSe (Se–Pt–S from the bottom) on one layer, antiparallel, on a common lattice: the lower layer changes"], "method": "Plane-wave PAW DFT in VASP, with static nuclei and a dipole correction, for a free-standing stack. It's relaxed in r²SCAN+rVV10 at 400 eV and 12×12 k-points, and again in each of rev-vdW-DF2, optB86b-vdW and LDA, on that method's own lattice. The layers are strained to one lattice, at which their tensions cancel, so there is no moiré. HSE06-D3(BJ) gives single points on the r²SCAN+rVV10 structures, at 350 eV and 9×9 k-points. Levels are generalised Kohn–Sham ones, on the mesh and the lines of symmetry, or for HSE06 on its mesh and at the main method's edges and valleys. Spin–orbit coupling is left out unless it's named, and starts with spin were tried in r²SCAN+rVV10. Each layer's type of structure is assumed, and it may never have been made in that form. The whole upper layer is shifted along the cell's long diagonal, and at each shift only its mean place in the plane is held. Each stacking keeps its symmetry, which in the hollows is threefold. Barriers and stresses are read from a Fourier series through those energies and slopes. Real bilayers switch by moving their walls, so the barrier gives no coercive field. The FFT grids are set by hand, so that compared runs share them, and VASP warns wherever one is under its accurate size.", "definitions": "In the eclipsed stacking the facing anions lie over each other, and the hollow ones are a third and two thirds of the cell's long diagonal from it. A stacking's letters are its planes' sites from the bottom, with capitals for the anions and a space between layers. Two layers are parallel if the sites run the same way from the first plane of each to its second. The binding energy is against the layers alone on the same lattice, per area of one interface, and a spacing is between the facing planes of atoms. The potential's step is the electrostatic potential in the vacuum above less that below, and so is positive where the dipole points up. An electron's vacuum level is that much higher below than above. The polarisation is the dipole per area, which is ε₀ times the step. The moved electrons are those that cross the middle of a gap as the layers are put together.", "known_errors": ["Against measurements, r²SCAN+rVV10's mean absolute error, as a share of their mean, is 16% for the steps of BN's and four dichalcogenides' parallel stacks of 2 to 6 layers (chiefly Wang et al., arXiv:2108.07659, and Cao et al., arXiv:2407.20303; 14 values, mostly too low; 18% in changes between like cases, with 13 of 16 the right way; mark met); 2.8% for a BN bilayer's steps up to 1.7 GPa (arXiv:2609.30491; 5 values, mostly too high; 13% in changes between like cases, with 10 of 10 the right way; mark met); 6% for the splittings at K between the layers of WSe₂ (2 values; 36% in changes between like cases, with 1 of 1 the right way; mark met); 7% for bilayers' shear modes (10 values, mostly too low; 29% in changes between like cases, with 4 of 4 the right way; mark met); 6% for their breathing modes (7 values, mostly too low; 48% in changes between like cases, with 5 of 5 the right way; mark met); 51% for a shear wall's width in WS₂ (Weston et al., arXiv:1911.12664, who don't define it; 1 value, too high; mark missed); 0.3% for hexagonal layers' lattice constants, against their bulk crystals' (11 values, mostly too high; 2.2% in changes between like cases, with 53 of 53 the right way; mark met); 1.6% for the distances between layers' middles, against their bulk crystals' (13 values, mostly too high; 3.4% in changes between like cases, with 67 of 67 the right way; mark met). The marks are our own, and were set beforehand.", "Barriers and binding energies weren't checked against measurements. In an early sample of these bilayers, the bridge's energy differs from the RPA's by 6% (40 cases, and 30% at worst) in r²SCAN+rVV10, and by 77% (40 cases, mostly above, and 124% at worst) in HSE06-D3(BJ). Neither the RPA nor HSE06-D3(BJ) has its own spacings, on which that energy depends steeply.", "The LDA has no long-range dispersion. Its binding energies in an early sample of bilayers differ from r²SCAN+rVV10's by 34% (144 cases, mostly below, and 50% at worst).", "In an early sample, Quantum ESPRESSO differs from VASP by 7% (47 cases, mostly below, and at worst −9.9 against +1.9 mV) in the step, and 11% (56 cases, mostly below, and 18% at worst) in the bridge's energy. Each such percentage is the sum of the differences' sizes over the sum of the values'. A later case can differ by more than the sample's worst.", "A Janus layer's own step differs between the codes through Quantum ESPRESSO's potentials, which were made for PBE. In one MoSSe layer its step is 11% under VASP's with PseudoDojo's and 5% over with SG15's, while harder potentials move VASP's by under 2%.", "Band edges and gaps weren't checked against measurements. These methods' gaps, HSE06's included, are usually under a free layer's quasiparticle gap."], "layers_from_the_bottom": [{"layer": "PtSe₂", "structure": "octahedral (T)", "r²SCAN+rVV10": {"own_lattice_constant_A": 3.687, "strain_percent": -1.12, "size_of_its_own_step_V": 0.0}}, {"layer": "PtSSe (Se–Pt–S from the bottom)", "structure": "octahedral (T)", "r²SCAN+rVV10": {"own_lattice_constant_A": 3.607, "strain_percent": 1.09, "size_of_its_own_step_V": 0.736}}], "symmetry": "The two hollow stackings aren't related by symmetry, so they can differ in energy, and their dipoles needn't be opposite.", "lattice_constant_A": {"r²SCAN+rVV10": 3.646, "rev-vdW-DF2": 3.669, "optB86b-vdW": 3.666, "LDA": 3.636}, "binding_energy_in_the_lower_hollow_meV_per_A2": {"r²SCAN+rVV10": 19.69, "LDA": 16.04}, "stackings": {"first hollow": {"sites": "AbC AcB", "spacing_A": {"r²SCAN+rVV10": 3.04, "rev-vdW-DF2": 2.876, "optB86b-vdW": 2.881, "LDA": 2.714}, "potential's_step_mV": {"r²SCAN+rVV10": -629.7, "rev-vdW-DF2": -604.5, "optB86b-vdW": -610.8, "LDA": -540.9, "HSE06-D3(BJ)": -666.4}, "upward_force_left_on_the_upper_layer_eV_per_A_per_cell": {"HSE06-D3(BJ)": -0.161}, "electrons_moved_up_1e12_per_cm2": {"r²SCAN+rVV10": [-3.26]}, "shear_mode_of_rigid_layers_per_cm": {"r²SCAN+rVV10": 16.4, "optB86b-vdW": 18.1, "LDA": 20.5}, "breathing_mode_of_rigid_layers_per_cm": {"r²SCAN+rVV10": 25.2, "rev-vdW-DF2": 27.2, "optB86b-vdW": 27.0, "LDA": 30.8}, "gap_eV": {"r²SCAN+rVV10": 1.046, "rev-vdW-DF2": 0.691, "rev-vdW-DF2 with spin–orbit coupling": 0.609, "optB86b-vdW": 0.715, "LDA": 0.58, "HSE06": 1.454}, "valence_and_conduction_edges_against_the_vacuum_above_eV": {"r²SCAN+rVV10": [-6.201, -5.154], "rev-vdW-DF2": [-6.013, -5.322], "rev-vdW-DF2 with spin–orbit coupling": [-5.919, -5.31], "optB86b-vdW": [-5.978, -5.263], "LDA": [-5.838, -5.258], "HSE06": [-6.422, -4.968]}, "their_places": {"r²SCAN+rVV10": ["0.24 of the way from Γ to K, with 59% and 41% on the layers from the bottom", "0.50 of the way from Γ to M, with 50% and 50% on the layers from the bottom"], "rev-vdW-DF2 with spin–orbit coupling": ["0.24 of the way from Γ to K, with 63% and 37% on the layers from the bottom", "0.50 of the way from Γ to M, with 51% and 49% on the layers from the bottom"], "HSE06": ["0.24 of the way from Γ to K, with 57% and 43% on the layers from the bottom", "0.50 of the way from Γ to M, with 52% and 48% on the layers from the bottom"]}}, "second hollow": {"sites": "AbC BaC", "energy_over_the_first_hollow_meV_per_cell": {"r²SCAN+rVV10": -1.36, "LDA": -3.12, "HSE06-D3(BJ)": -2.83}, "spacing_A": {"r²SCAN+rVV10": 3.032, "rev-vdW-DF2": 2.864, "optB86b-vdW": 2.87, "LDA": 2.699}, "potential's_step_mV": {"r²SCAN+rVV10": -787.4, "rev-vdW-DF2": -775.6, "optB86b-vdW": -780.1, "LDA": -764.6, "HSE06-D3(BJ)": -830.1}, "upward_force_left_on_the_upper_layer_eV_per_A_per_cell": {"HSE06-D3(BJ)": -0.162}, "electrons_moved_up_1e12_per_cm2": {"r²SCAN+rVV10": [2.0]}, "shear_mode_of_rigid_layers_per_cm": {"r²SCAN+rVV10": 16.7, "optB86b-vdW": 18.5, "LDA": 21.1}, "breathing_mode_of_rigid_layers_per_cm": {"r²SCAN+rVV10": 25.2, "rev-vdW-DF2": 27.2, "optB86b-vdW": 27.1, "LDA": 31.1}, "gap_eV": {"r²SCAN+rVV10": 1.047, "rev-vdW-DF2": 0.694, "rev-vdW-DF2 with spin–orbit coupling": 0.613, "optB86b-vdW": 0.718, "LDA": 0.583, "HSE06": 1.45}, "valence_and_conduction_edges_against_the_vacuum_above_eV": {"r²SCAN+rVV10": [-6.284, -5.237], "rev-vdW-DF2": [-6.103, -5.409], "rev-vdW-DF2 with spin–orbit coupling": [-6.027, -5.414], "optB86b-vdW": [-6.067, -5.349], "LDA": [-5.951, -5.368], "HSE06": [-6.506, -5.057]}, "their_places": {"r²SCAN+rVV10": ["0.24 of the way from Γ to K, with 54% and 46% on the layers from the bottom", "0.50 of the way from Γ to M, with 59% and 41% on the layers from the bottom"], "rev-vdW-DF2 with spin–orbit coupling": ["0.24 of the way from Γ to K, with 55% and 45% on the layers from the bottom", "0.50 of the way from Γ to M, with 59% and 41% on the layers from the bottom"], "HSE06": ["0.24 of the way from Γ to K, with 53% and 47% on the layers from the bottom", "0.50 of the way from Γ to M, with 61% and 39% on the layers from the bottom"]}}, "bridge": {"sites": "midway between the hollows", "energy_over_the_first_hollow_meV_per_cell": {"r²SCAN+rVV10": 22.02, "LDA": 32.46, "HSE06-D3(BJ)": 41.03}, "spacing_A": {"r²SCAN+rVV10": 3.183, "LDA": 2.87}, "potential's_step_mV": {"r²SCAN+rVV10": -709.9, "LDA": -653.2, "HSE06-D3(BJ)": -749.8}, "upward_force_left_on_the_upper_layer_eV_per_A_per_cell": {"HSE06-D3(BJ)": -0.148}}, "eclipsed": {"sites": "AbC CbA", "energy_over_the_first_hollow_meV_per_cell": {"r²SCAN+rVV10": 98.86, "LDA": 124.56, "HSE06-D3(BJ)": 192.05}, "spacing_A": {"r²SCAN+rVV10": 3.866, "rev-vdW-DF2": 3.769, "optB86b-vdW": 3.764, "LDA": 3.738}, "potential's_step_mV": {"r²SCAN+rVV10": -720.6, "rev-vdW-DF2": -703.1, "optB86b-vdW": -708.3, "LDA": -670.8, "HSE06-D3(BJ)": -760.4}, "upward_force_left_on_the_upper_layer_eV_per_A_per_cell": {"HSE06-D3(BJ)": -0.108}}}, "sliding_between_the_hollows": {"change_in_the_step_from_the_first_to_the_second_mV": {"r²SCAN+rVV10": -157.7, "rev-vdW-DF2": -171.0, "optB86b-vdW": -169.3, "LDA": -223.7, "HSE06-D3(BJ)": -163.7}, "half_the_change_in_polarisation_pC_per_m": {"r²SCAN+rVV10": 0.698, "rev-vdW-DF2": 0.757, "optB86b-vdW": 0.749, "LDA": 0.99, "HSE06-D3(BJ)": 0.725}, "methods_agree_on_that_change's_sign": "yes", "methods_agree_on_the_lower_hollow": "yes", "barrier_from_the_lower_hollow_meV_per_cell": {"r²SCAN+rVV10": 23.38, "LDA": 35.59}, "barrier_from_the_lower_hollow_meV_per_A2": {"r²SCAN+rVV10": 2.031, "LDA": 3.108}, "barrier_from_the_higher_hollow_meV_per_cell": {"r²SCAN+rVV10": 22.02, "LDA": 32.46}, "largest_shear_stress_out_of_the_lower_hollow_MPa": {"r²SCAN+rVV10": 489.0, "LDA": 752.0}}, "r²SCAN+rVV10_along_the_long_diagonal": {"shift_from_the_eclipsed_stacking_A": [0.0, 1.052, 2.105, 2.631, 3.157, 3.684, 4.21, 5.262], "energy_meV_per_cell": [98.86, 66.22, 0.0, 12.92, 22.02, 12.12, -1.36, 66.1], "spacing_A": [3.866, 3.538, 3.04, 3.119, 3.183, 3.112, 3.032, 3.537], "potential's_step_mV": [-720.6, -704.7, -629.7, -659.2, -709.9, -759.6, -787.4, -727.2]}, "r²SCAN+rVV10_structure_in_the_second_hollow": {"cell_A": [[3.1573, -1.8229, 0.0], [3.1573, 1.8229, 0.0], [0.0, 0.0, 23.0]], "fractional_positions": {"Se": "0.0000 0.0000 0.3203; 0.6667 0.6667 0.4377; 0.3333 0.3333 0.5695", "Pt": "0.3333 0.3333 0.3791; 0.0000 0.0000 0.6271", "S": "0.6667 0.6667 0.6797"}}, "run_times": ["r²SCAN+rVV10 relaxation in VASP, 15 runs (3 to 6 atoms): 46 to 368 s each on 8 vCPUs (AMD EPYC, Intel Xeon).", "r²SCAN+rVV10 relaxation in VASP, 6 runs (6 atoms): 347 to 550 s each on 16 vCPUs (AMD EPYC, Intel Xeon).", "r²SCAN+rVV10 single point and bands in VASP, 2 runs (6 atoms): 133 to 217 s each on 16 vCPUs (AMD EPYC).", "r²SCAN+rVV10 single points in VASP, 2 runs (6 atoms): 472 to 504 s each on 8 vCPUs (AMD EPYC, Intel Xeon).", "rev-vdW-DF2 relaxation in VASP, 18 runs (3 to 6 atoms): 22 to 450 s each on 8 vCPUs (AMD EPYC, Intel Xeon).", "rev-vdW-DF2 single point and bands in VASP, 2 runs (6 atoms): 95 s each on 8 vCPUs (AMD EPYC).", "rev-vdW-DF2 single point and bands with spin–orbit coupling in VASP, 2 runs (6 atoms): 271 to 326 s each on 16 vCPUs (AMD EPYC, Intel Xeon).", "rev-vdW-DF2 single points in VASP, 2 runs (6 atoms): 269 to 295 s each on 8 vCPUs (AMD EPYC).", "optB86b-vdW relaxation in VASP, 18 runs (3 to 6 atoms): 26 to 321 s each on 8 vCPUs (AMD EPYC, Intel Xeon).", "optB86b-vdW single point and bands in VASP, 2 runs (6 atoms): 87 to 166 s each on 8 vCPUs (AMD EPYC).", "optB86b-vdW single points in VASP, 2 runs (6 atoms): 238 to 269 s each on 8 vCPUs (AMD EPYC).", "LDA relaxation in VASP, 18 runs (3 to 6 atoms): 18 to 588 s each on 8 vCPUs (AMD EPYC, Intel Xeon).", "LDA single point and bands in VASP, 2 runs (6 atoms): 75 to 104 s each on 8 vCPUs (AMD EPYC).", "LDA single points in VASP, 2 runs (6 atoms): 172 to 265 s each on 8 vCPUs (AMD EPYC).", "HSE06-D3(BJ) single point in VASP, 4 runs (6 atoms): 616 to 877 s each on 32 vCPUs (AMD EPYC, Intel Xeon).", "r²SCAN+rVV10 single points with spin in VASP, 2 runs (6 atoms): 349 to 350 s each on 8 vCPUs (AMD EPYC).", "r²SCAN+rVV10 single points of the layers, together and alone, in VASP, 2 runs (6 atoms): 245 to 264 s each on 8 vCPUs (AMD EPYC)."]}